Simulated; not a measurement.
{"formula": "C12H10Mn2N4O10", "space_group": "P2_1/c", "property": "one free layer's structure and bands, and the energy to peel it off the crystal", "method": {"name": "r²SCAN+rVV10, with HSE06 for the gap that is marked so", "program": "dft", "known_error": "Layers with moments or a Hubbard U are all but untested against measurement, and in our tests of r²SCAN+rVV10 on others its exfoliation energies lay within the wide scatter of measurements for three crystals and 35% under the one measurement for a fourth, the gaps of 11 monolayers were on average a fifth narrower than tunnelling spectra give on a substrate (which itself narrows them), and the ionisation energies of three dichalcogenides were within 0.15 eV of the usual values on a substrate, so that with the narrow gaps their affinities came out 0.4 to 0.6 eV too large, while wide-gap BN's ionisation energy was 1.5 eV too small. Those tests were all without HSE06."}, "notes": ["The layers touch through hydrogen atoms and may be held by hydrogen bonds, which hold none of the crystals in our tests.", "X lies along the layer's a, and Y along its b.", "The layer's values leave out spin–orbit coupling.", "The free layer keeps the order of spins that it has within the crystal, and no other was tried.", "The shortest contact between the crystal's layers is N–H.", "The layer was relaxed with about 14 Å of vacuum between its images, keeping its symmetry, and wasn't tested for distortions or unstable vibrations. Its cell is converged to about 0.3% by its stress, with any steps made between relaxations in fixed cells.", "The space group and the ground state are the bulk crystal's, as are the sizes of the errors in the later notes, though their warnings about the method hold for the layer too.", "The remaining notes are on the crystal's structure and ground state.", "Without a U, the gap in r²SCAN+rVV10 of a compound with moments on an open d shell can be several times too narrow.", "r²SCAN+rVV10 can choose the wrong magnetic order, or give one to a crystal that really has none."], "caution": "Some of these results are doubtful; see the notes after them.", "values": {"exfoliation_energy_meV_per_Å2": 38.4, "exfoliation_energy_meV_per_atom": 61, "layer_band_gap_eV": 1.55, "layer_gap_is_direct": null, "layer_least_direct_gap_eV": 1.55, "layer_least_direct_gap_at": "X", "layer_band_gap_hse06_eV": 3.22, "layer_ionisation_energy_eV": 4.54, "layer_electron_affinity_eV": 2.99, "layer_magnetic_order": "antiferromagnetic", "layer_thickness_between_outermost_nuclei_Å": 8.15, "layer_strain_when_freed_percent": {"least": 0.3, "greatest": 0.4}, "layer_spacing_in_the_crystal_Å": 6.29, "shortest_contact_between_layers_Å": 1.78}, "structure": {"free_layer": {"layer_group_in_its_standard_setting": "p2_1/b11", "cell": {"a": 10.842, "b": 11.207, "gamma": 90.0}, "columns": ["element", "x", "y", "height_Å", "moment_within_its_sphere_μB"], "atoms": [["Mn", 0.0744, 0.1816, -1.77, -4.14], ["Mn", 0.5744, 0.3184, -1.77, 4.14], ["Mn", 0.4256, 0.6816, 1.77, -4.14], ["Mn", 0.9256, 0.8184, 1.77, 4.14], ["C", 0.358, 0.1547, -1.935, 0.0], ["C", 0.858, 0.3453, -1.935, 0.0], ["C", 0.4647, 0.0679, -1.797, 0.01], ["C", 0.9647, 0.4321, -1.797, -0.01], ["C", 0.174, 0.455, -1.636, 0.0], ["C", 0.674, 0.045, -1.636, 0.0], ["C", 0.0382, 0.6203, -1.6, 0.0], ["C", 0.5382, 0.8797, -1.6, 0.0], ["C", 0.1583, 0.5775, -1.557, 0.0], ["C", 0.6583, 0.9225, -1.557, 0.0], ["C", 0.4768, 0.5395, -0.589, 0.0], ["C", 0.9768, 0.9605, -0.589, 0.0], ["C", 0.0232, 0.0395, 0.589, 0.0], ["C", 0.5232, 0.4605, 0.589, 0.0], ["C", 0.3417, 0.0775, 1.557, 0.0], ["C", 0.8417, 0.4225, 1.557, 0.0], ["C", 0.4618, 0.1203, 1.6, 0.0], ["C", 0.9618, 0.3797, 1.6, 0.0], ["C", 0.326, 0.955, 1.636, 0.0], ["C", 0.826, 0.545, 1.636, 0.0], ["C", 0.0353, 0.5679, 1.797, 0.01], ["C", 0.5353, 0.9321, 1.797, -0.01], ["C", 0.142, 0.6547, 1.935, 0.0], ["C", 0.642, 0.8453, 1.935, 0.0], ["O", 0.0601, 0.1244, -3.985, -0.01], ["O", 0.5601, 0.3756, -3.985, 0.01], ["O", 0.2519, 0.1126, -2.085, -0.01], ["O", 0.7519, 0.3874, -2.085, 0.01], ["O", 0.3852, 0.2635, -1.891, 0.02], ["O", 0.8851, 0.2365, -1.891, -0.02], ["O", 0.4896, 0.4986, -1.742, 0.02], ["O", 0.9896, 0.0014, -1.742, -0.02], ["O", 0.4292, 0.6384, -0.288, -0.02], ["O", 0.9292, 0.8616, -0.288, 0.02], ["O", 0.0708, 0.1384, 0.288, -0.02], ["O", 0.5708, 0.3616, 0.288, 0.02], ["O", 0.0104, 0.9986, 1.742, 0.02], ["O", 0.5104, 0.5014, 1.742, -0.02], ["O", 0.1148, 0.7635, 1.891, 0.02], ["O", 0.6149, 0.7365, 1.891, -0.02], ["O", 0.2481, 0.6126, 2.085, -0.01], ["O", 0.7481, 0.8874, 2.085, 0.01], ["O", 0.4399, 0.6244, 3.985, -0.01], ["O", 0.9399, 0.8756, 3.985, 0.01], ["N", 0.0771, 0.3815, -1.756, -0.01], ["N", 0.5771, 0.1185, -1.756, 0.01], ["N", 0.4409, 0.9523, -1.721, 0.0], ["N", 0.9409, 0.5477, -1.721, 0.0], ["N", 0.0591, 0.4523, 1.721, 0.0], ["N", 0.5591, 0.0477, 1.721, 0.0], ["N", 0.4229, 0.8815, 1.756, -0.01], ["N", 0.9229, 0.6185, 1.756, 0.01], ["H", 0.1414, 0.0904, -4.075, 0.0], ["H", 0.6414, 0.4096, -4.075, 0.0], ["H", 0.0076, 0.0566, -3.803, 0.0], ["H", 0.5076, 0.4434, -3.803, 0.0], ["H", 0.2639, 0.4129, -1.618, 0.0], ["H", 0.7639, 0.0871, -1.618, 0.0], ["H", 0.0176, 0.7148, -1.521, 0.0], ["H", 0.5176, 0.7852, -1.521, 0.0], ["H", 0.2371, 0.6359, -1.45, 0.0], ["H", 0.7371, 0.8641, -1.45, 0.0], ["H", 0.2629, 0.1359, 1.45, 0.0], ["H", 0.7629, 0.3641, 1.45, 0.0], ["H", 0.4824, 0.2148, 1.521, 0.0], ["H", 0.9824, 0.2852, 1.521, 0.0], ["H", 0.2361, 0.9129, 1.618, 0.0], ["H", 0.7361, 0.5871, 1.618, 0.0], ["H", 0.4924, 0.5566, 3.803, 0.0], ["H", 0.9924, 0.9434, 3.803, 0.0], ["H", 0.3586, 0.5904, 4.075, 0.0], ["H", 0.8586, 0.9096, 4.075, 0.0]], "relaxed_in": "r²SCAN+rVV10"}, "bulk_crystal": {"cell": {"a": 7.373, "b": 11.158, "c": 10.814, "beta": 121.44}, "sites": [["Mn", "4e", 0.2025, 0.1745, 0.4848], ["C", "4e", 0.2058, 0.1573, 0.7735], ["C", "4e", 0.2293, 0.0728, 0.8905], ["C", "4e", 0.2509, 0.6167, 0.4746], ["C", "4e", 0.2669, 0.0516, 0.1129], ["C", "4e", 0.2698, 0.5718, 0.6004], ["C", "4e", 0.4106, 0.5477, 0.9635], ["O", "4e", 0.1353, 0.6496, 0.1126], ["O", "4e", 0.1532, 0.2368, 0.28], ["O", "4e", 0.2276, 0.5154, 0.9323], ["O", "4e", 0.244, 0.1155, 0.682], ["O", "4e", 0.4613, 0.6487, 0.9411], ["N", "4e", 0.2354, 0.5442, 0.371], ["N", "4e", 0.2426, 0.1243, 0.0067], ["H", "4e", 0.1627, 0.5982, 0.0511], ["H", "4e", 0.1881, 0.6054, 0.2051], ["H", "4e", 0.2516, 0.7119, 0.4557], ["H", "4e", 0.2774, 0.0955, 0.2059], ["H", "4e", 0.2862, 0.6313, 0.6846]], "relaxed_in": "r²SCAN+rVV10", "starting_structure": "a measured one from the Crystallography Open Database"}}, "ground_state": {"method": "r²SCAN+rVV10", "program": "dft", "energy_above_hull_meV_per_atom": 176, "magnetic_order": "antiferromagnetic"}, "notes_on_the_results": {"notes": ["The layer changes its shape when it's freed, with atoms moving by up to 0.8 Å.", "The crystal's layers may have a better stacking, from which peeling would take more, but the search for it didn't settle.", "The layer's gap comes out indirect, with its valence top at X and its conduction bottom at Γ, but by under 0.1 eV, too little for the method to settle.", "In HSE06, by the DFT code, at the same positions and without spin–orbit coupling, the layer's gap is 3.22 eV. The crystal's gap in HSE06 is 3.16 eV."]}, "run_times": {"this_property": ["r²SCAN+rVV10 single point, 8 runs (76 atoms, spin-polarised): from 42 s to 59 s (both of those: 30 k-points) on 16 vCPUs (AMD EPYC), summing to 6.5 min.", "r²SCAN+rVV10 relaxation in a fixed cell, 5 runs (76 atoms, 6 k-points, spin-polarised, cell with vacuum): from 1.8 min (10 steps) to 5.6 min (28 steps) on 16 vCPUs (AMD EPYC), summing to 15 min.", "r²SCAN+rVV10 single point with band energies, 2 runs (76 atoms, 6 k-points, spin-polarised, cell with vacuum): 2.4 min (bands at 35 k-points) and 3.1 min (bands at 20 k-points) on 16 vCPUs.", "HSE06 single point with band energies, 2 runs (76 atoms, spin-polarised): 1.9 min (12 k-points, bands at 3 k-points) and 3.2 min (4 k-points, bands at 2 k-points, cell with vacuum) on 32 vCPUs (AMD EPYC).", "Together these used 9.8 vCPU-hours."]}}